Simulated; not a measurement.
{"formula": "AgZrF5", "space_group": "Immm", "property": "electronic permittivity and Born charges", "method": {"name": "HSE06 perturbation theory, with the ions held, on the structure from r²SCAN", "program": "dft", "known_error": "In our tests of HSE06 on 19 crystals without moments, the electronic permittivity was typically 2% from the measured one, and at worst 35% too low."}, "notes": ["The indices and the reflectance, at normal incidence, hold well below the gap and above the vibrations, and the polarisability is by Clausius and Mossotti's relation. A single permittivity is a mean over directions, and the single index and the reflectance follow from the mean electronic permittivity. The principal indices are listed lowest first, and the birefringence is their spread.", "Tensors have x along a and y in the plane of a and b, and a Born tensor is that of the atom at its site's listed position, with a row for each direction of the field. An element's sites are numbered in the structure's order.", "The structure's stability wasn't tested in HSE06.", "The remaining notes are on the crystal's structure and ground state.", "r²SCAN puts Cu's and Ag's filled d levels too high, so such a compound's gap is typically 1 to 2 eV too narrow, and can close."], "values": {"electronic_permittivity": 2.16, "refractive_index": 1.47, "principal_refractive_indices": [1.445, 1.479, 1.484], "birefringence": 0.039, "reflectance_below_the_gap": 0.036, "electronic_polarisability_Å3_per_formula_unit": 8.31, "electronic_permittivity_tensor": [[2.09, 0, 0], [0, 2.19, 0], [0, 0, 2.2]], "born_charges_e": [{"site": "Ag", "mean": 1.38, "tensor": [[1.41, 0, 0], [0, 1.16, 0], [0, 0, 1.59]]}, {"site": "Zr", "mean": 4.78, "tensor": [[4.61, 0, 0], [0, 4.94, 0], [0, 0, 4.81]]}, {"site": "F1", "mean": -1.31, "tensor": [[-2.74, 0, 0], [0, -0.67, 0], [0, 0, -0.54]]}, {"site": "F2", "mean": -1.23, "tensor": [[-1.0, 0, 0], [0, -2.1, 0], [0, 0, -0.59]]}, {"site": "F3", "mean": -1.2, "tensor": [[-0.64, 0, 0], [0, -0.62, 0], [0, 0, -2.33]]}]}, "structure": {"cell": {"a": 4.164, "b": 6.968, "c": 8.608}, "sites": [["Ag", "2a", 0, 0, 0], ["Zr", "2c", 0.5, 0.5, 0], ["F", "2d", 0.5, 0, 0.5], ["F", "4h", 0, 0.2859, 0.5], ["F", "4i", 0, 0, 0.2701]], "relaxed_in": "r²SCAN", "starting_structure": "a calculated one from the Alexandria database"}, "ground_state": {"method": "r²SCAN", "program": "dft", "energy_above_hull_meV_per_atom": 90, "magnetic_order": "none"}, "notes_on_the_results": {"notes": ["The remaining notes are on the crystal's structure and ground state.", "The crystal's relaxation began in space group C2/c with 14 atoms in the primitive cell, and ended within 0.03 Å of the higher symmetry of space group Immm."]}, "run_times": {"this_property": ["HSE06 single point (7 atoms, 24 k-points): 7 s on 16 vCPUs (AMD EPYC).", "HSE06 DFPT permittivity and Born charges with their ground state (7 atoms, 24 k-points, further k-points of its own for the field's response): 27 s on 16 vCPUs (AMD EPYC).", "Together these used 9.1 vCPU-minutes."]}}